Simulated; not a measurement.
{"formula": "Y2B4C", "space_group": "Immm", "property": "electric field gradients and quadrupole couplings", "method": {"name": "r²SCAN", "program": "dft", "known_error": "In our tests on 74 crystals, 83 quadrupole couplings of various elements lay typically 10% from the measured ones, and within 25% four times in five, though small ones can be far off."}, "notes": ["The gradients are for atoms at rest. Vzz is the tensor's principal value of largest size. A coupling is the size of eQVzz/h, for the isotope's tabulated quadrupole moment Q (Stone, IAEA, INDC(NDS)-0833, 2021). A site's number counts its element's sites in the structure's order."], "caution": "Some of these results are doubtful; see the notes after them.", "values": {"sites": {"Y": {"Vzz_1e21_V_per_m2": 4.94, "asymmetry": 0.93}, "B1": {"Vzz_1e21_V_per_m2": -0.94, "asymmetry": 0.59, "Vzz_axis": "along b (towards a neighbouring B)", "isotope": "11B", "quadrupole_coupling_size_MHz": 0.919, "highest_NQR_line_MHz": 0.485}, "B2": {"Vzz_1e21_V_per_m2": -1.27, "asymmetry": 0.99, "isotope": "11B", "quadrupole_coupling_size_MHz": 1.24, "highest_NQR_line_MHz": 0.716}, "C": {"Vzz_1e21_V_per_m2": -1.94, "asymmetry": 0.83}}}, "structure": {"cell": {"a": 3.282, "b": 6.583, "c": 7.549}, "sites": [["Y", "4i", 0, 0, 0.2336], ["B", "4g", 0, 0.3661, 0], ["B", "4h", 0, 0.2735, 0.5], ["C", "2b", 0, 0.5, 0.5]], "relaxed_in": "r²SCAN", "starting_structure": "a calculated one, made by putting other elements into a structure from the Materials Project or the Crystallography Open Database and relaxing it with the learned potential PET-OMat"}, "ground_state": {"method": "r²SCAN", "program": "dft", "energy_above_hull_meV_per_atom": 0, "magnetic_order": "none"}, "notes_on_the_results": {"notes": ["By Löwdin's projections, B1's p orbital along the axis of Vzz holds 0.89 electrons, and the two across it 0.83 each on average; B2's p orbital along the axis of Vzz holds 0.85 electrons, and the two across it 0.81 each on average. These counts move charge from anions to cations, so they compare only between sites with like neighbours, and to about 0.03 electron. In our tests an imbalance of under 0.2 electron followed the gradient poorly.", "At Y and C, a coarser mesh of k-points may change the gradient by up to a quarter, or by 0.04 × 10²¹ V/m² where it is small.", "Where the asymmetry is near 1, Vzz's sign and axis say little."]}, "run_times": {"this_property": ["r²SCAN single point with electric field gradients, 2 runs (7 atoms): 7 s (2,560 k-points) and 10 s (5,120 k-points) on 16 vCPUs (AMD EPYC).", "r²SCAN single point (7 atoms, 1,152 k-points): 14 s on 4 vCPUs (AMD EPYC).", "Together these used 5.5 vCPU-minutes."]}}